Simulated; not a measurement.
{"material": "amorphous Ge₃₁S₃₆Se₃₃", "family": "infrared chalcogenide glasses", "design": {"base": "Se", "second": "Ge", "second_percent": 31, "third": "S", "third_percent": 36, "fourth": null, "fourth_percent": 0}, "nominal_atomic_percent": {"Ge": 31.0, "S": 36.0, "Se": 33.0}, "method": "One cell of this glass, which learned potentials quenched from the melt and DFT then relaxed. One cell's values scatter about the glass's. The melts were cooled under a load, which was chosen to bring six trial glasses near their measured densities. So fast a quench leaves more disorder than a real glass has, and the composition may really crystallise or unmix. VASP then calculated the cells in r²SCAN+rVV10 at one k-point, without spin. A cell counts as relaxed if no force is over 0.15 eV/Å. A learned potential proposes how the ions follow a strain or a field, and directions in which it slides are pinned. That can leave one cell's modulus a fifth too high. The moduli are Voigt's averages, an upper bound. Neighbours are counted within 0.4 Å of the sum of their covalent radii but not across four-membered rings, and their means are over the atoms. The mean bond length averages each kind of bond's median. The formation energy is from the elements' crystals and molecules, whose runs had their own cutoff and k-meshes, with no correction. The electrons' responses are plain r²SCAN's. The spectrum is of independent electrons on a finer mesh, with the empty bands raised by HSE06's shift. Tauc's line is fitted where α is 100,000 to 400,000 per cm. The index is at 1550 nm, from that spectrum alone. The index leaves out the defects' absorption, below the Tauc gap or under 0.25 eV in r²SCAN. A nearly gapless cell's index can be a fifth from the others'.", "check_against_measurements": {"summary": "Against measurements on chalcogenide films and glasses, this method's mean error, and its root-mean-square error in a change, were: density 3% low and 4% (32 cases, and 1 with no value); Young's modulus 14% low and 20% (32 cases); index 7% high and 11% (18 cases); dielectric constant κ 4% high and 24% (8 cases, and 2 with no value); Tauc gap 22% low and 29% (27 cases). Over amorphous materials of all sorts, they were 1% high and 2% for 50 bond lengths, and 1% high and 13% for 53 coordination numbers. Between like materials the Tauc gap did no better than predicting no change. There were too few cases to judge dielectric constant κ. No formation energy or thermal conductivity was compared.", "properties": {"density": {"bar": "met", "least_change_taken_as_resolved": "10%"}, "Young's modulus": {"bar": "missed, with an error in a change of 20%, against a bar of 13% and 44% for predicting no change", "least_change_taken_as_resolved": "22%"}, "refractive index": {"bar": "missed, with an error in a change of 11%, against a bar of 3.5% and 22% for predicting no change", "least_change_taken_as_resolved": "13%"}, "mean bond length": {"bar": "missed, with an error in a change of 2.7% among films, against a bar of 2% and 22% for predicting no change", "least_change_taken_as_resolved": "4%"}, "mean coordination number": {"bar": "missed, with an error in a change of 13% (15% among films), against a bar of 10% and 69% for predicting no change", "least_change_taken_as_resolved": "17%"}}, "failed": {"Tauc gap, between like materials": "an error in a change of 29%, against a bar of 9% and 24% for predicting no change"}}, "atoms_in_the_cell": {"Ge": 31, "S": 36, "Se": 33}, "density_g_per_cm3": 3.166, "youngs_modulus_gpa": 12.402, "mean_coordination": 2.62, "mean_bond_length_angstrom": 2.294, "formation_energy_ev_per_atom": -0.22, "refractive_index": 2.164, "tauc_gap_ev": 1.806, "bulk_modulus_gpa": 8.866, "shear_modulus_gpa": 4.895, "hse06_gap_between_levels_at_gamma_ev": 1.319, "failures": ["It gave no response to a field. Its Born charges missed their sum rule by over 0.1 e an atom, as a stalled run's can, and it is left out."], "structure_from_the_learned_potential": {"cubic_cell_side_angstrom": 14.564, "positions_angstrom": {"Ge": [[4.269, 5.57, 12.17], [9.488, 3.0, 6.072], [1.094, 9.477, 7.626], [11.775, 12.134, 10.014], [10.603, 9.617, 5.156], [4.012, 6.763, 6.026], [0.35, 12.192, 12.105], [13.459, 3.116, 0.879], [13.116, 0.355, 11.254], [13.545, 13.959, 0.32], [2.892, 8.036, 14.499], [9.552, 9.249, 14.556], [4.855, 0.075, 0.667], [9.304, 9.826, 10.673], [7.837, 10.597, 7.509], [6.099, 7.877, 14.163], [0.287, 6.306, 1.618], [5.272, 14.014, 4.123], [3.176, 3.729, 6.112], [12.05, 8.37, 1.991], [0.334, 3.871, 4.196], [2.658, 11.23, 9.389], [3.55, 2.21, 12.539], [5.293, 12.714, 7.262], [6.745, 5.199, 6.211], [11.279, 2.053, 12.964], [7.548, 1.267, 0.463], [12.294, 9.081, 8.352], [11.55, 11.657, 2.34], [3.778, 3.111, 9.448], [8.068, 0.434, 3.991]], "S": [[13.232, 10.212, 2.336], [3.872, 13.665, 2.411], [7.221, 12.936, 3.898], [4.534, 6.912, 0.922], [12.88, 2.543, 11.5], [6.164, 1.471, 4.537], [14.298, 8.419, 9.056], [13.024, 11.142, 11.561], [4.813, 4.844, 4.824], [1.654, 3.169, 11.77], [0.247, 12.222, 14.361], [4.202, 3.959, 13.745], [8.98, 8.958, 6.542], [8.5, 9.069, 12.606], [11.929, 11.249, 7.991], [3.664, 10.131, 0.12], [10.987, 3.52, 7.658], [11.276, 3.171, 0.275], [13.171, 2.981, 3.092], [11.444, 8.061, 14.441], [3.849, 13.48, 5.756], [3.097, 9.18, 8.564], [11.964, 14.3, 9.49], [1.835, 2.362, 4.986], [9.304, 2.046, 11.955], [4.223, 5.227, 9.939], [13.033, 6.592, 2.854], [5.913, 10.759, 6.423], [5.632, 2.057, 1.282], [12.537, 13.702, 2.266], [9.252, 4.069, 4.118], [0.633, 14.221, 11.215], [0.991, 8.317, 1.057], [5.265, 9.867, 13.418], [4.359, 2.418, 7.415], [9.778, 11.976, 10.955]], "Se": [[1.844, 5.255, 3.044], [2.497, 7.171, 12.336], [5.939, 7.093, 7.348], [7.572, 3.395, 7.44], [10.062, 8.359, 3.24], [7.966, 2.99, 13.422], [5.028, 1.663, 10.786], [2.258, 10.92, 11.722], [7.148, 14.13, 7.727], [12.408, 8.369, 6.09], [3.123, 0.146, 13.638], [12.916, 2.799, 6.939], [10.7, 11.913, 4.567], [7.208, 9.703, 9.597], [3.302, 8.676, 4.81], [1.019, 8.661, 5.357], [9.268, 1.136, 2.076], [8.981, 12.661, 7.432], [6.453, 6.491, 12.275], [1.477, 2.603, 9.639], [7.822, 8.128, 1.208], [8.449, 6.004, 4.815], [4.433, 12.741, 9.453], [9.927, 11.551, 0.589], [14.483, 4.937, 14.306], [6.822, 13.703, 14.287], [9.881, 0.749, 5.528], [13.796, 4.826, 6.077], [10.905, 8.176, 10.044], [0.887, 11.826, 7.953], [0.289, 1.336, 0.203], [2.198, 5.651, 7.05], [11.753, 14.169, 13.184]]}}, "structure_relaxed_by_dft": {"cubic_cell_side_angstrom": 14.664, "positions_angstrom": {"Ge": [[4.351, 5.577, 12.264], [9.526, 2.998, 6.089], [1.114, 9.508, 7.65], [11.969, 12.366, 9.965], [10.715, 9.661, 5.153], [4.042, 6.775, 6.093], [0.42, 12.474, 11.966], [13.472, 3.15, 0.864], [13.372, 0.174, 11.588], [13.183, 14.08, 0.072], [2.929, 8.043, 14.584], [9.632, 9.311, 14.611], [4.904, 0.217, 0.768], [9.476, 9.977, 10.714], [7.961, 10.643, 7.541], [6.147, 7.95, 14.228], [0.301, 6.309, 1.647], [5.338, 14.096, 4.22], [3.167, 3.741, 6.192], [12.095, 8.362, 1.974], [0.331, 3.872, 4.231], [2.649, 11.234, 9.492], [3.522, 2.232, 12.669], [5.354, 12.698, 7.356], [6.777, 5.178, 6.242], [11.344, 2.126, 13.08], [7.661, 1.331, 0.536], [12.417, 9.233, 8.363], [11.675, 11.707, 2.306], [3.743, 3.126, 9.552], [8.136, 0.445, 4.074]], "S": [[13.307, 10.188, 2.273], [3.935, 13.837, 2.499], [7.293, 13.036, 3.964], [4.612, 6.944, 0.896], [12.929, 2.493, 11.603], [6.22, 1.447, 4.68], [14.387, 8.434, 9.04], [13.301, 11.244, 11.324], [4.799, 4.846, 4.9], [1.659, 3.293, 11.917], [0.019, 12.495, 14.209], [4.331, 3.961, 13.827], [9.086, 9.003, 6.539], [8.609, 9.188, 12.638], [12.034, 11.372, 7.937], [3.694, 10.153, 0.064], [11.017, 3.671, 7.618], [11.341, 3.41, 0.266], [13.27, 3.009, 3.119], [11.47, 8.037, 14.529], [3.918, 13.498, 5.84], [3.101, 9.179, 8.612], [12.205, 14.485, 9.555], [1.828, 2.368, 5.069], [9.35, 2.385, 12.086], [4.372, 5.213, 10.036], [13.106, 6.595, 2.845], [5.994, 10.754, 6.499], [5.765, 2.152, 1.43], [12.735, 13.655, 2.256], [9.212, 4.016, 4.11], [0.949, 14.312, 10.888], [1.062, 8.317, 1.112], [5.24, 9.876, 13.416], [4.343, 2.423, 7.514], [9.945, 12.11, 10.926]], "Se": [[1.839, 5.298, 3.133], [2.559, 7.167, 12.429], [6.015, 7.1, 7.366], [7.603, 3.394, 7.481], [10.115, 8.378, 3.253], [8.028, 3.12, 13.669], [4.906, 1.579, 10.877], [2.216, 10.925, 11.796], [7.208, 14.068, 7.978], [12.513, 8.426, 6.114], [3.081, 0.284, 13.935], [12.974, 2.881, 7.063], [10.825, 11.934, 4.538], [7.366, 9.771, 9.644], [3.327, 8.679, 4.887], [1.039, 8.641, 5.396], [9.372, 1.098, 2.173], [9.047, 12.732, 7.386], [6.517, 6.559, 12.349], [1.427, 2.748, 9.801], [7.856, 8.25, 1.175], [8.446, 5.97, 4.799], [4.484, 12.685, 9.542], [10.002, 11.579, 0.6], [0.043, 4.905, 14.459], [6.835, 13.909, 14.431], [9.927, 0.725, 5.654], [13.943, 4.837, 6.149], [11.046, 8.313, 10.068], [0.925, 11.851, 7.993], [14.66, 1.268, 0.128], [2.23, 5.687, 7.154], [11.057, 14.485, 13.724]]}}, "run_times": ["melt and quench on a learned NEP in LAMMPS, and an anneal on PET-MAD-S 1.6, 6 runs (100 atoms): 1,462 to 1,557 s each on 4 vCPUs (AMD EPYC).", "r²SCAN+rVV10 relaxation in VASP, 6 runs (100 atoms): 245 to 1,588 s each on 16 vCPUs (AMD EPYC, Intel Xeon).", "r²SCAN response to a field in VASP, 4 runs (100 atoms): 1,037 to 2,766 s each on 16 vCPUs (AMD EPYC, Intel Xeon).", "r²SCAN+rVV10 force constants in VASP, 3 runs (100 atoms): 612 to 653 s each on 16 vCPUs (AMD EPYC, Intel Xeon).", "r²SCAN+rVV10 elastic constants in VASP, 6 runs (100 atoms): 844 to 1,709 s each on 16 vCPUs (AMD EPYC, Intel Xeon).", "HSE06 levels in VASP, 4 runs (100 atoms): 148 to 227 s each on 16 vCPUs (AMD EPYC, Intel Xeon).", "r²SCAN optical spectrum in VASP, 4 runs (100 atoms): 625 to 1,008 s each on 16 vCPUs (AMD EPYC, Intel Xeon)."]}